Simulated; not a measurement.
{"formula": "BaNpO4(OH)·H2O", "space_group": "P-1", "property": "refractive index and optical absorption", "method": {"name": "r²SCAN with spin–orbit coupling, by independent particles, with the shift that would give HSE06's gap without the coupling, and without excitons, local fields or phonons", "program": "dft", "known_error": "In our tests it missed 15 measured gaps of compounds of Tl, Pb or Bi by 0.4 eV on average, mostly too low, and eight refractive indices were 4% too high."}, "notes": ["Each transition is smeared by 0.1 eV, which limits how well an onset is placed.", "The remaining notes are on the crystal's structure and ground state.", "Where empty 5f levels set the gap, that in r²SCAN can be far narrower than a hybrid functional's, and we haven't tested it against measurement.", "With spin–orbit coupling a gap in r²SCAN is usually too narrow, so it needn't be nearer the real one than the gap without."], "caution": "Some of these results are doubtful; see the notes after them.", "values": {"refractive_index_at_long_wavelengths": 1.84, "electronic_permittivity": 3.39, "refractive_index_at_589_nm": 1.88, "refractive_index_at_589_nm_by_polarisation": {"at 57° from b": 1.75, "at 36° from b": 1.91, "at 20° from a": 1.98}, "birefringence_at_long_wavelengths": 0.209, "birefringence_at_589_nm": 0.224, "abbe_number": 27, "onset_of_direct_absorption_at_1_per_μm_eV": 3.8, "onset_above_band_gap_eV": 0.55, "onset_of_direct_absorption_at_10_per_μm_eV": 4.73, "direct_absorption_at_589_nm_per_μm": 0, "efficiency_of_an_ideal_solar_cell_0.5_μm_thick_by_direct_absorption_percent": 1.2}, "structure": {"cell": {"a": 6.79, "b": 7.009, "c": 7.406, "alpha": 89.58, "beta": 65.52, "gamma": 66.42}, "sites": [["Ba", "2i", 0.2089, 0.4601, 0.167], ["Np", "1a", 0, 0, 0], ["Np", "1h", 0.5, 0.5, 0.5], ["O", "2i", 0.0754, 0.2341, 0.9799], ["O", "2i", 0.2108, 0.4918, 0.54], ["O", "2i", 0.2475, 0.8418, 0.0712], ["O", "2i", 0.2938, 0.8658, 0.6585], ["O", "2i", 0.3207, 0.0808, 0.3245], ["O", "2i", 0.4648, 0.4384, 0.7554], ["H", "2i", 0.2667, 0.9543, 0.5612], ["H", "2i", 0.3443, 0.964, 0.2354], ["H", "2i", 0.4774, 0.061, 0.3121]], "relaxed_in": "r²SCAN", "starting_structure": "a calculated one from the Materials Project"}, "ground_state": {"method": "r²SCAN", "program": "dft", "energy_above_hull_meV_per_atom": 30, "magnetic_order": "none"}, "notes_on_the_results": {"notes": ["Every transition is moved up by 1.89 eV, which without the coupling would make the least direct gap 3.58 eV, as in HSE06. The coupling narrows r²SCAN's least direct gap by 0.33 eV, to 1.36 eV, which the shift makes 3.25 eV. It narrows r²SCAN's band gap by 0.33 eV, and the same change turns the 3.58 eV in HSE06 into 3.25 eV.", "Direct absorption that is under 1 per μm, but can still matter in a thick piece, begins at the least direct gap of 3.25 eV.", "Some polarisation reaches 1 per μm at 3.48 eV, and at 3.87 eV all of them do, a spread of 0.39 eV. The first polarisation lies at 31° from a and the last at 53° from c, 74° apart. In between, the strongest absorption falls back to 1.3 per μm, at 3.76 eV.", "Up to 10 eV, the mean ε₂, smoothed, has 5 peaks, of which the lowest in energy and the most prominent are 0.65 at 4.1 eV, 2.2 at 5.2 eV, 3.3 at 7.9 eV and 3.1 at 9.3 eV.", "Without the coupling, by the same functional and shift, absorption would reach 1 per μm at 4.37 eV, which is 0.79 eV above its band gap of 3.58 eV; the spread between polarisations would be 0.11 eV; the index at 589 nm would be 1.88; the Abbe number would be 29.4; a film's efficiency would be 0.2%.", "With an empty 5f shell, the real absorption can begin far under HSE06's gap. UO₃'s begins about 1 eV under it (Wei et al., Chem. Sci. 16, 6744, 2025), and uranyl salts absorb from 2.5 eV (Skrodzki et al., Sci. Rep. 8, 11629, 2018), though our HSE06 gives UO₂F₂ a gap of 5.0 eV. The shift exceeds the unshifted direct gap with the coupling, so the strength of the absorption near the edge is uncertain. r²SCAN misplaces the f levels of Np, so the transitions from or to them are unreliable."]}, "run_times": {"this_property": ["r²SCAN single point (22 atoms, 36 k-points): 30 s on 4 vCPUs (AMD EPYC).", "HSE06 single point with band energies (22 atoms, 36 k-points, bands at 7 k-points): 3.5 min on 16 vCPUs (AMD EPYC).", "r²SCAN+SOC single point with band energies (22 atoms, 36 k-points, with a search for the band edges over many further k-points): 5.4 min on 16 vCPUs (AMD EPYC).", "r²SCAN+SOC single point with independent-particle optics (22 atoms, 80 k-points, 640-point k-mesh for the optics, 196 empty bands): 34 min on 32 vCPUs (AMD EPYC).", "r²SCAN single point with independent-particle optics, 2 runs (22 atoms, 98 empty bands): 3.0 min (80 k-points, 640-point k-mesh for the optics) and 3.5 min (4×4×4 k-mesh) on 16 vCPUs (AMD EPYC).", "Together these used 22 vCPU-hours."]}}